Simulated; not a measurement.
{"series": "abstraction by a radical, as the crystal changes (reaction: CH₃(g) + H* → CH₄(g); face: (0001)-2×2 with N adatoms; cover of the other sites: H; at a surface N adatom)", "what_changes": "the crystal", "about": "These values are gathered from the members' own records, and the series may have further members that aren't given here. A pair of members is compared in the methods that have both. The methods disagree on it if two put it in opposite orders, each by more than any stated margin, and it's otherwise too close to tell if one is within that margin. Signs are counted likewise. A percentage is null where the mean size is within the margin. Agreement between methods doesn't show that they're right.", "quantities": [{"quantity": "the barrier from the lowest earlier minimum on the surface to the saddle, in eV", "methods_and_checks": ["Plane-wave PAW DFT on slabs in the DFT code, with no zero-point terms. A learned potential proposed the structures, r²SCAN+rVV10 converged them, and any other method is a single point on those. This sort of step missed our check against measurements. Against 3 measured activation energies for an H atom to take hydrogen from silicon or diamond, with zero-point terms added and the lowest of our mechanisms for each, r²SCAN+rVV10 was off by 0.15 eV on average (131% of their mean size), and too low in each. Most of that error is diamond's, as silicon has almost no barrier. RPBE has no dispersion term, so can put a state that dispersion binds, as it does a large adsorbed molecule, far too high. The methods' agreement is therefore also counted without it."], "members": [{"member": "AlN", "note": "Its own record lists a doubt. It counts from the gas bound at another site.", "r²SCAN+rVV10": 1.16, "HSE06-D3(BJ)": 1.24, "rev-vdW-DF2": 0.95, "RPBE": 0.73, "ωB97M-V": 1.37}, {"member": "GaN", "note": "Its own record lists a doubt. It counts from the gas bound at another site.", "r²SCAN+rVV10": 1.35, "HSE06-D3(BJ)": 1.43, "rev-vdW-DF2": 1.08, "RPBE": 0.83, "ωB97M-V": 1.65}, {"member": "InN", "note": "Its own record lists a doubt. It counts from the gas bound at another site.", "r²SCAN+rVV10": 1.15, "HSE06-D3(BJ)": 1.3, "rev-vdW-DF2": 0.92, "RPBE": 0.78}], "agreement": {"margin": 0.03, "all methods but RPBE": {"on_each_member's_sign": {"agree": 3, "disagree": 0}, "on_each_pair's_order": {"agree": 2, "disagree": 0, "too_close_to_tell": 1}}, "all methods": {"on_each_member's_sign": {"agree": 3, "disagree": 0}, "on_each_pair's_order": {"agree": 2, "disagree": 0, "too_close_to_tell": 1}}, "HSE06-D3(BJ) against r²SCAN+rVV10": {"on_each_member's_sign": {"agree": 3, "disagree": 0}, "on_each_pair's_order": {"agree": 2, "disagree": 0, "too_close_to_tell": 1}, "mean_difference": 0.103, "mean_absolute_difference_as_percent_of_the_mean_size": 8.5, "mean_absolute_difference_in_changes_between_members_as_percent_of_their_mean_size": 35.0}, "rev-vdW-DF2 against r²SCAN+rVV10": {"on_each_member's_sign": {"agree": 3, "disagree": 0}, "on_each_pair's_order": {"agree": 2, "disagree": 0, "too_close_to_tell": 1}, "mean_difference": -0.237, "mean_absolute_difference_as_percent_of_the_mean_size": 19.4, "mean_absolute_difference_in_changes_between_members_as_percent_of_their_mean_size": 30.0}, "ωB97M-V against r²SCAN+rVV10": {"on_each_member's_sign": {"agree": 2, "disagree": 0}, "on_each_pair's_order": {"agree": 1, "disagree": 0}, "mean_difference": 0.255, "mean_absolute_difference_as_percent_of_the_mean_size": 20.3, "mean_absolute_difference_in_changes_between_members_as_percent_of_their_mean_size": 47.4}, "RPBE against r²SCAN+rVV10": {"on_each_member's_sign": {"agree": 3, "disagree": 0}, "on_each_pair's_order": {"agree": 2, "disagree": 0, "too_close_to_tell": 1}, "mean_difference": -0.44, "mean_absolute_difference_as_percent_of_the_mean_size": 36.1, "mean_absolute_difference_in_changes_between_members_as_percent_of_their_mean_size": 75.0}}}, {"quantity": "the largest rise on the whole way from the reactants to the products, any desorption included, in eV", "methods_and_checks": ["Plane-wave PAW DFT on slabs in the DFT code, with no zero-point terms. A learned potential proposed the structures, r²SCAN+rVV10 converged them, and any other method is a single point on those. This sort of step missed our check against measurements. Against 3 measured activation energies for an H atom to take hydrogen from silicon or diamond, with zero-point terms added and the lowest of our mechanisms for each, r²SCAN+rVV10 was off by 0.15 eV on average (131% of their mean size), and too low in each. Most of that error is diamond's, as silicon has almost no barrier. RPBE has no dispersion term, so can put a state that dispersion binds, as it does a large adsorbed molecule, far too high. The methods' agreement is therefore also counted without it."], "members": [{"member": "AlN", "note": "Its own record lists a doubt. It counts from the gas bound at another site.", "r²SCAN+rVV10": 1.16, "HSE06-D3(BJ)": 1.24, "rev-vdW-DF2": 0.95, "RPBE": 0.73, "ωB97M-V": 1.37}, {"member": "GaN", "note": "Its own record lists a doubt. It counts from the gas bound at another site.", "r²SCAN+rVV10": 1.35, "HSE06-D3(BJ)": 1.43, "rev-vdW-DF2": 1.08, "RPBE": 0.83, "ωB97M-V": 1.65}, {"member": "InN", "note": "Its own record lists a doubt. It counts from the gas bound at another site.", "r²SCAN+rVV10": 1.15, "HSE06-D3(BJ)": 1.3, "rev-vdW-DF2": 0.92, "RPBE": 0.78}], "agreement": {"margin": 0.03, "all methods but RPBE": {"on_each_member's_sign": {"agree": 3, "disagree": 0}, "on_each_pair's_order": {"agree": 2, "disagree": 0, "too_close_to_tell": 1}}, "all methods": {"on_each_member's_sign": {"agree": 3, "disagree": 0}, "on_each_pair's_order": {"agree": 2, "disagree": 0, "too_close_to_tell": 1}}, "HSE06-D3(BJ) against r²SCAN+rVV10": {"on_each_member's_sign": {"agree": 3, "disagree": 0}, "on_each_pair's_order": {"agree": 2, "disagree": 0, "too_close_to_tell": 1}, "mean_difference": 0.103, "mean_absolute_difference_as_percent_of_the_mean_size": 8.5, "mean_absolute_difference_in_changes_between_members_as_percent_of_their_mean_size": 35.0}, "rev-vdW-DF2 against r²SCAN+rVV10": {"on_each_member's_sign": {"agree": 3, "disagree": 0}, "on_each_pair's_order": {"agree": 2, "disagree": 0, "too_close_to_tell": 1}, "mean_difference": -0.237, "mean_absolute_difference_as_percent_of_the_mean_size": 19.4, "mean_absolute_difference_in_changes_between_members_as_percent_of_their_mean_size": 30.0}, "ωB97M-V against r²SCAN+rVV10": {"on_each_member's_sign": {"agree": 2, "disagree": 0}, "on_each_pair's_order": {"agree": 1, "disagree": 0}, "mean_difference": 0.255, "mean_absolute_difference_as_percent_of_the_mean_size": 20.3, "mean_absolute_difference_in_changes_between_members_as_percent_of_their_mean_size": 47.4}, "RPBE against r²SCAN+rVV10": {"on_each_member's_sign": {"agree": 3, "disagree": 0}, "on_each_pair's_order": {"agree": 2, "disagree": 0, "too_close_to_tell": 1}, "mean_difference": -0.44, "mean_absolute_difference_as_percent_of_the_mean_size": 36.1, "mean_absolute_difference_in_changes_between_members_as_percent_of_their_mean_size": 75.0}}}, {"quantity": "the saddle's energy from the gas, in eV", "methods_and_checks": ["Plane-wave PAW DFT on slabs in the DFT code, with no zero-point terms. A learned potential proposed the structures, r²SCAN+rVV10 converged them, and any other method is a single point on those. This sort of step missed our check against measurements. Against 3 measured activation energies for an H atom to take hydrogen from silicon or diamond, with zero-point terms added and the lowest of our mechanisms for each, r²SCAN+rVV10 was off by 0.15 eV on average (131% of their mean size), and too low in each. Most of that error is diamond's, as silicon has almost no barrier. RPBE has no dispersion term, so can put a state that dispersion binds, as it does a large adsorbed molecule, far too high. The methods' agreement is therefore also counted without it."], "members": [{"member": "AlN", "note": "Its own record lists a doubt.", "r²SCAN+rVV10": 0.48, "HSE06-D3(BJ)": 0.49, "rev-vdW-DF2": 0.3, "RPBE": 0.52, "ωB97M-V": 0.68}, {"member": "GaN", "note": "Its own record lists a doubt.", "r²SCAN+rVV10": 0.36, "HSE06-D3(BJ)": 0.38, "rev-vdW-DF2": 0.18, "RPBE": 0.39, "ωB97M-V": 0.6}, {"member": "InN", "note": "Its own record lists a doubt.", "r²SCAN+rVV10": 0.3, "HSE06-D3(BJ)": 0.31, "rev-vdW-DF2": 0.11, "RPBE": 0.31}], "agreement": {"margin": 0.03, "all methods but RPBE": {"on_each_member's_sign": {"agree": 3, "disagree": 0}, "on_each_pair's_order": {"agree": 3, "disagree": 0}}, "all methods": {"on_each_member's_sign": {"agree": 3, "disagree": 0}, "on_each_pair's_order": {"agree": 3, "disagree": 0}}, "HSE06-D3(BJ) against r²SCAN+rVV10": {"on_each_member's_sign": {"agree": 3, "disagree": 0}, "on_each_pair's_order": {"agree": 3, "disagree": 0}, "mean_difference": 0.0133, "mean_absolute_difference_as_percent_of_the_mean_size": 3.5, "mean_absolute_difference_in_changes_between_members_as_percent_of_their_mean_size": 5.6}, "rev-vdW-DF2 against r²SCAN+rVV10": {"on_each_member's_sign": {"agree": 3, "disagree": 0}, "on_each_pair's_order": {"agree": 3, "disagree": 0}, "mean_difference": -0.183, "mean_absolute_difference_as_percent_of_the_mean_size": 48.2, "mean_absolute_difference_in_changes_between_members_as_percent_of_their_mean_size": 5.6}, "ωB97M-V against r²SCAN+rVV10": {"on_each_member's_sign": {"agree": 2, "disagree": 0}, "on_each_pair's_order": {"agree": 1, "disagree": 0}, "mean_difference": 0.22, "mean_absolute_difference_as_percent_of_the_mean_size": 52.4, "mean_absolute_difference_in_changes_between_members_as_percent_of_their_mean_size": 33.3}, "RPBE against r²SCAN+rVV10": {"on_each_member's_sign": {"agree": 3, "disagree": 0}, "on_each_pair's_order": {"agree": 3, "disagree": 0}, "mean_difference": 0.0267, "mean_absolute_difference_as_percent_of_the_mean_size": 7.0, "mean_absolute_difference_in_changes_between_members_as_percent_of_their_mean_size": 16.7}}}, {"quantity": "the adsorption energy, in eV", "methods_and_checks": ["Plane-wave PAW DFT on slabs in the DFT code, with no zero-point terms. A learned potential proposed the structures, r²SCAN+rVV10 converged them, and any other method is a single point on those. This sort of step missed our check against measurements. Against 3 measured activation energies for an H atom to take hydrogen from silicon or diamond, with zero-point terms added and the lowest of our mechanisms for each, r²SCAN+rVV10 was off by 0.15 eV on average (131% of their mean size), and too low in each. Most of that error is diamond's, as silicon has almost no barrier. RPBE has no dispersion term, so can put a state that dispersion binds, as it does a large adsorbed molecule, far too high. The methods' agreement is therefore also counted without it."], "members": [{"member": "AlN", "note": "Its own record lists a doubt. In its adsorbed state the surface is already a radical, so the gas has begun to react.", "r²SCAN+rVV10": -0.67, "HSE06-D3(BJ)": -0.75, "rev-vdW-DF2": -0.65, "RPBE": -0.22, "ωB97M-V": -0.69}, {"member": "GaN", "note": "Its own record lists a doubt. In its adsorbed state the surface is already a radical, so the gas has begun to react.", "r²SCAN+rVV10": -0.98, "HSE06-D3(BJ)": -1.05, "rev-vdW-DF2": -0.9, "RPBE": -0.45, "ωB97M-V": -1.05}, {"member": "InN", "note": "Its own record lists a doubt. In its adsorbed state the surface is already a radical, so the gas has begun to react.", "r²SCAN+rVV10": -0.85, "HSE06-D3(BJ)": -0.98, "rev-vdW-DF2": -0.81, "RPBE": -0.47}], "agreement": {"margin": 0.03, "all methods but RPBE": {"on_each_member's_sign": {"agree": 3, "disagree": 0}, "on_each_pair's_order": {"agree": 3, "disagree": 0}}, "all methods": {"on_each_member's_sign": {"agree": 3, "disagree": 0}, "on_each_pair's_order": {"agree": 2, "disagree": 0, "too_close_to_tell": 1}}, "HSE06-D3(BJ) against r²SCAN+rVV10": {"on_each_member's_sign": {"agree": 3, "disagree": 0}, "on_each_pair's_order": {"agree": 3, "disagree": 0}, "mean_difference": -0.0933, "mean_absolute_difference_as_percent_of_the_mean_size": 11.2, "mean_absolute_difference_in_changes_between_members_as_percent_of_their_mean_size": 19.4}, "rev-vdW-DF2 against r²SCAN+rVV10": {"on_each_member's_sign": {"agree": 3, "disagree": 0}, "on_each_pair's_order": {"agree": 3, "disagree": 0}, "mean_difference": 0.0467, "mean_absolute_difference_as_percent_of_the_mean_size": 5.6, "mean_absolute_difference_in_changes_between_members_as_percent_of_their_mean_size": 19.4}, "ωB97M-V against r²SCAN+rVV10": {"on_each_member's_sign": {"agree": 2, "disagree": 0}, "on_each_pair's_order": {"agree": 1, "disagree": 0}, "mean_difference": -0.045, "mean_absolute_difference_as_percent_of_the_mean_size": 5.5, "mean_absolute_difference_in_changes_between_members_as_percent_of_their_mean_size": 16.1}, "RPBE against r²SCAN+rVV10": {"on_each_member's_sign": {"agree": 3, "disagree": 0}, "on_each_pair's_order": {"agree": 2, "disagree": 0, "too_close_to_tell": 1}, "mean_difference": 0.453, "mean_absolute_difference_as_percent_of_the_mean_size": 54.4, "mean_absolute_difference_in_changes_between_members_as_percent_of_their_mean_size": 48.4}}}, {"quantity": "the reaction energy, in eV", "methods_and_checks": ["Plane-wave PAW DFT on slabs in the DFT code, with no zero-point terms. A learned potential proposed the structures, r²SCAN+rVV10 converged them, and any other method is a single point on those. This sort of step missed our check against measurements. Against 3 measured activation energies for an H atom to take hydrogen from silicon or diamond, with zero-point terms added and the lowest of our mechanisms for each, r²SCAN+rVV10 was off by 0.15 eV on average (131% of their mean size), and too low in each. Most of that error is diamond's, as silicon has almost no barrier. RPBE has no dispersion term, so can put a state that dispersion binds, as it does a large adsorbed molecule, far too high. The methods' agreement is therefore also counted without it."], "members": [{"member": "AlN", "note": "Its own record lists a doubt.", "r²SCAN+rVV10": 0.41, "HSE06-D3(BJ)": 0.43, "rev-vdW-DF2": 0.29, "RPBE": 0.25, "ωB97M-V": 0.46}, {"member": "GaN", "note": "Its own record lists a doubt.", "r²SCAN+rVV10": 0.17, "HSE06-D3(BJ)": 0.21, "rev-vdW-DF2": 0.04, "RPBE": 0.0, "ωB97M-V": 0.26}, {"member": "InN", "note": "Its own record lists a doubt.", "r²SCAN+rVV10": 0.08, "HSE06-D3(BJ)": 0.11, "rev-vdW-DF2": -0.06, "RPBE": -0.1}], "agreement": {"margin": 0.03, "all methods but RPBE": {"on_each_member's_sign": {"agree": 2, "disagree": 1}, "on_each_pair's_order": {"agree": 3, "disagree": 0}}, "all methods": {"on_each_member's_sign": {"agree": 1, "disagree": 1, "too_close_to_tell": 1}, "on_each_pair's_order": {"agree": 3, "disagree": 0}}, "HSE06-D3(BJ) against r²SCAN+rVV10": {"on_each_member's_sign": {"agree": 3, "disagree": 0}, "on_each_pair's_order": {"agree": 3, "disagree": 0}, "mean_difference": 0.03, "mean_absolute_difference_as_percent_of_the_mean_size": 13.6, "mean_absolute_difference_in_changes_between_members_as_percent_of_their_mean_size": 6.1}, "rev-vdW-DF2 against r²SCAN+rVV10": {"on_each_member's_sign": {"agree": 2, "disagree": 1}, "on_each_pair's_order": {"agree": 3, "disagree": 0}, "mean_difference": -0.13, "mean_absolute_difference_as_percent_of_the_mean_size": 59.1, "mean_absolute_difference_in_changes_between_members_as_percent_of_their_mean_size": 6.1}, "ωB97M-V against r²SCAN+rVV10": {"on_each_member's_sign": {"agree": 2, "disagree": 0}, "on_each_pair's_order": {"agree": 1, "disagree": 0}, "mean_difference": 0.07, "mean_absolute_difference_as_percent_of_the_mean_size": 24.1, "mean_absolute_difference_in_changes_between_members_as_percent_of_their_mean_size": 16.7}, "RPBE against r²SCAN+rVV10": {"on_each_member's_sign": {"agree": 1, "disagree": 1, "too_close_to_tell": 1}, "on_each_pair's_order": {"agree": 3, "disagree": 0}, "mean_difference": -0.17, "mean_absolute_difference_as_percent_of_the_mean_size": 77.3, "mean_absolute_difference_in_changes_between_members_as_percent_of_their_mean_size": 6.1}}}]}